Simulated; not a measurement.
{"formula": "Nb2Ru5CuB2", "space_group": "P4/mbm", "property": "electric field gradients and quadrupole couplings", "method": {"name": "r²SCAN", "program": "dft", "known_error": "In our tests on 74 crystals, 83 quadrupole couplings of various elements lay typically 10% from the measured ones, and within 25% four times in five, though small ones can be far off."}, "notes": ["The gradients are for atoms at rest. Vzz is the tensor's principal value of largest size. A coupling is the size of eQVzz/h, for the isotope's tabulated quadrupole moment Q (Stone, IAEA, INDC(NDS)-0833, 2021). A site's number counts its element's sites in the structure's order."], "caution": "Some of these results are doubtful; see the notes after them.", "values": {"sites": {"Nb": {"Vzz_1e21_V_per_m2": 3.49, "asymmetry": 0.02, "isotope": "93Nb", "quadrupole_coupling_size_MHz": 27.0, "highest_NQR_line_MHz": 4.5}, "Ru1": {"Vzz_1e21_V_per_m2": -5.29, "asymmetry": 0.53, "isotope": "101Ru", "quadrupole_coupling_size_MHz": 58.8, "highest_NQR_line_MHz": 16.8}, "Ru2": {"Vzz_1e21_V_per_m2": 1.59, "asymmetry": 0.62, "isotope": "101Ru", "quadrupole_coupling_size_MHz": 17.7, "highest_NQR_line_MHz": 4.97}, "Cu": {"Vzz_1e21_V_per_m2": 0.16, "asymmetry": 0.0, "Vzz_axis": "along c", "isotope": "63Cu", "quadrupole_coupling_size_MHz": 0.845, "highest_NQR_line_MHz": 0.422}, "B": {"Vzz_1e21_V_per_m2": 0.28, "asymmetry": 0.39, "isotope": "11B", "quadrupole_coupling_size_MHz": 0.279, "highest_NQR_line_MHz": 0.143}}}, "structure": {"cell": {"a": 9.176, "c": 2.999}, "sites": [["Nb", "4g", 0.1765, 0.6765, 0], ["Ru", "2c", 0, 0.5, 0.5], ["Ru", "8j", 0.0736, 0.2134, 0.5], ["Cu", "2a", 0, 0, 0], ["B", "4g", 0.3742, 0.8742, 0]], "relaxed_in": "r²SCAN", "starting_structure": "a calculated one from the Alexandria database"}, "ground_state": {"method": "r²SCAN", "program": "dft", "energy_above_hull_meV_per_atom": 26, "magnetic_order": "none"}, "notes_on_the_results": {"notes": ["By Löwdin's projections, Cu's d orbitals hold 9.60 electrons, and dxy + dx²−y² − (dxz + dyz)/2 − dz² is +0.01, with z along the axis of Vzz. These counts move charge from anions to cations, so they compare only between sites with like neighbours, and to about 0.03 electron. A positive imbalance makes Vzz more positive, but uneven p orbitals, which aren't counted, often outweigh it.", "At Nb, Ru1, Ru2 and B, a coarser mesh of k-points may change the gradient by up to a quarter, or by 0.04 × 10²¹ V/m² where it is small."]}, "run_times": {"this_property": ["r²SCAN single point with electric field gradients, 2 runs (20 atoms): 10 s (352 k-points) and 19 s (700 k-points) on 16 vCPUs.", "r²SCAN single point (20 atoms, 352 k-points): 22 s on 16 vCPUs (Intel Xeon).", "Together these used 14 vCPU-minutes."]}}